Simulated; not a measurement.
{"formula": "Ag2Ga2Te3Se", "space_group": "C2", "property": "surface energy and band edges", "of": {"face": "(0 0 1)", "terminations": ["Te, with Ga at 0.64 Å beneath it as cut", "Ag, with Te at 0.79 Å beneath it as cut"]}, "method": {"name": "r²SCAN+rVV10 on a slab, with HSE06 for the band edges that are marked so", "program": "dft", "known_error": "In our tests on ten faces, ionisation energies were on average 0.4 eV off in HSE06 and 0.8 in r²SCAN, and up to 1.1 and 1.7 too low (MgO), and seven faces' affinities 0.3 and 0.4 eV off on average, and up to 0.9 and 1.2; the surface energy is untested."}, "notes": ["The cut breaks 4.8 Ag–Te (2.76 Å), 2.4 Ag–Se (2.65 Å) and 2.4 Ga–Te (2.63 Å) bonds per nm², for the two new faces together.", "The slab's two sides differ, so its energy and stress are their means, and any pair of numbers is in the order of the terminations.", "The slab is bare and stoichiometric. A learned potential (PET-OMat) chose its cut and starting positions, from which r²SCAN+rVV10 relaxed it, with its middle held. A reconstruction may have been missed.", "The remaining notes are on the crystal's structure and ground state.", "r²SCAN+rVV10 puts Cu's and Ag's filled d levels too high, so such a compound's gap is typically 0.6 to 1.1 eV too narrow, and can close.", "With spin–orbit coupling a gap in r²SCAN+rVV10 is usually too narrow, so it needn't be nearer the real one than the gap without."], "caution": "Some of these results are doubtful; see the notes after them.", "values": {"mean_surface_energy_J_per_m2": 0.45, "ionisation_energy_eV": [5.3, 5.08], "electron_affinity_eV": [4.52, 4.31], "ionisation_energy_hse06_eV": [5.57, 5.34], "electron_affinity_hse06_eV": [4.31, 4.08], "mean_tensile_surface_stress_averaged_over_directions_N_per_m": 0.2, "outer_atoms_move_out_from_slab_middle_A": [{"Te": -0.02}, {"Ag": -1.04}]}, "structure": {"cell": {"a": 13.197, "b": 6.291, "c": 6.198, "beta": 117.02}, "sites": [["Ag", "4c", 0.1179, 0, 0.857], ["Ga", "4c", 0.1218, 0.4778, 0.3822], ["Te", "2a", 0, 0.7118, 0], ["Te", "4c", 0.2499, 0.7345, 0.7341], ["Se", "2b", 0, 0.2663, 0.5]], "relaxed_in": "r²SCAN+rVV10", "starting_structure": "a calculated one from the Open Quantum Materials Database", "slab": {"atoms": 32, "thickness_A": 22.1, "surface_cell": {"a": 6.29, "b": 7.31, "gamma": 115.5}}}, "ground_state": {"method": "r²SCAN+rVV10", "program": "dft", "energy_above_hull_meV_per_atom": 9, "magnetic_order": "none"}, "notes_on_the_results": {"notes": ["Relaxing forms new Ag–Ag bonds of 2.90 Å.", "It moves Ag atoms by up to 1.2 Å, so the values are of a face that has rearranged, and may no longer end as it was cut.", "The values leave out spin–orbit coupling, which takes the crystal's gap from 0.77 to 0.63 eV, and can move both band edges."]}, "run_times": {"this_property": ["The learned potential PET-OMat, first guess at the structure, which DFT may not use (8 atoms): 9 s on 4 vCPUs (AMD EPYC).", "The learned potential PET-OMat, screening and relaxations of candidate slabs, 3 runs (at most 128 atoms): from 65 s (1 face) to 4.7 min (15 faces) on 16 vCPUs (AMD EPYC), summing to 7.1 min.", "r²SCAN+rVV10 single point, 11 runs (cell with vacuum): from 20 s (24 atoms, 9 k-points) to 68 s (40 atoms, 16 k-points) on 16 vCPUs (AMD EPYC), summing to 6.9 min.", "r²SCAN+rVV10 single point, 10 runs: from 20 s (8 atoms, 140 k-points) to 3.5 min (40 atoms, 16 k-points, cell with vacuum) on 4 vCPUs, summing to 16 min.", "r²SCAN+rVV10 single point, 2 runs (32 atoms, 20 k-points, cell with vacuum): 4 to 5 s each on one H100 GPU.", "r²SCAN+rVV10 relaxation in a fixed cell, 2 runs (24 atoms, 16 k-points, cell with vacuum, 6 steps): 5 to 6 s each on one H100 GPU.", "r²SCAN+rVV10 relaxation in a fixed cell, 6 runs (cell with vacuum): from 50 s (24 atoms, 16 k-points, 4 steps) to 92 s (40 atoms, 12 k-points, 6 steps) on 16 vCPUs (AMD EPYC), summing to 7.1 min.", "r²SCAN+rVV10 relaxation in a fixed cell, 2 runs (24 atoms, 12 k-points, cell with vacuum): 2.8 min (6 steps) and 4.3 min (5 steps) on 4 vCPUs (Intel Xeon).", "r²SCAN+rVV10 single point with band energies, 5 runs (bands at 20 k-points, cell with vacuum): from 69 s (32 atoms, 20 k-points) to 2.1 min (40 atoms, 16 k-points) on 16 vCPUs (AMD EPYC), summing to 8.5 min.", "r²SCAN+rVV10 single point with band energies (8 atoms, 75 k-points, bands at 1 k-point): 8 s on 4 vCPUs (AMD EPYC 9R45).", "HSE06 single point with band energies (8 atoms, 75 k-points, bands at 1 k-point): 36 s on 16 vCPUs (AMD EPYC).", "HSE06 single point, 6 runs: from 1.7 min (8 atoms, 75 k-points) to 22 min (24 atoms, 9 k-points, cell with vacuum) on 16 vCPUs (AMD EPYC), summing to 80 min.", "Together these used 31 vCPU-hours and 20 s of an H100.", "These runs were for 5 cuts of its faces together."]}}